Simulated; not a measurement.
{"formula": "MgTa2O6", "space_group": "Pbcn", "property": "Seebeck coefficient against doping and temperature", "of": {"carriers": "holes"}, "method": {"name": "Boltzmann equation at a constant relaxation time, on HSE06's bands with spin–orbit coupling, as our own script fitted them to its levels and r²SCAN's", "program": "The DFT code and BoltzTraP2 26.3.1", "known_error": "In our only tests with gaps over 1 eV in r²SCAN, on three oxides and TiCoSb, whose gaps reach 2.2 eV, it fell short of all 14 measured coefficients, typically by a third. Our checks add no k-points between the lines that a note describes, so a value can occasionally be off by several times what they show, above all where many bands cross near an edge, as in a supercell."}, "notes": ["Each mass is that of one parabolic band with as many holes and the same conductivity or Seebeck coefficient.", "The values without an axis are for grains of all orientations side by side.", "While one sign of carrier conducts, the coefficient depends on how the relaxation time changes with energy, and not on its length. The second set of values has scattering in proportion to the density of states, which in doped crystals missed measurements by more, nearly always falling short, and sometimes had the wrong sign.", "The highest power factor is sought among the dopings of 10¹⁷ to 10²¹ per cm³ that give the coefficient the carriers' own sign, and leave the Fermi level within 0.5 eV of the gap.", "Doping only moves the Fermi level in the static crystal's bands, which is crude at 10²¹ per cm³. Phonon drag and polarons are left out, and whether the crystal can be so doped or so heated isn't calculated.", "The remaining notes are on the crystal's structure and ground state.", "In a wide-gap oxide of Ti, V, Nb, Ta, Mo or W, the gap in r²SCAN is typically 0 to 15% below the measured edge of absorption, by our tests."], "caution": "Some of these results are doubtful; see the notes after them.", "values": {"net_doping_per_cm3": [1e+18, 1e+19, 1e+20, 1e+21], "seebeck_coefficient_microvolt_per_K": {"300 K": [754, 556, 362, 192], "600 K": [845, 647, 449, 253], "900 K": [880, 681, 483, 285]}, "seebeck_coefficient_with_scattering_by_density_of_states_microvolt_per_K": {"300 K": [631, 433, 240, null], "600 K": [769, 571, 374, 190], "900 K": [836, 638, 440, 248]}, "seebeck_coefficient_by_axis_microvolt_per_K": {"a": {"300 K": [null, null, null, null], "600 K": [null, null, null, null], "900 K": [null, null, null, null]}, "b": {"300 K": [719, 521, 328, 165], "600 K": [835, 637, 439, 248], "900 K": [888, 689, 491, 295]}, "c": {"300 K": [746, 548, 354, 184], "600 K": [836, 638, 440, 244], "900 K": [867, 669, 470, 272]}}, "conductivity_over_relaxation_time_1e18_per_ohm_m_s": {"300 K": [0.0052, 0.051, 0.5, null], "600 K": [null, null, null, null], "900 K": [null, null, null, null]}, "conductivity_over_relaxation_time_by_axis_1e18_per_ohm_m_s": {"a": {"300 K": [null, null, null, null], "600 K": [null, null, null, null], "900 K": [null, null, null, null]}, "b": {"300 K": [0.0054, 0.054, 0.52, 3.9], "600 K": [0.0029, 0.029, 0.29, 2.6], "900 K": [0.0023, 0.022, 0.22, 2.2]}, "c": {"300 K": [0.0072, 0.072, 0.7, 5.8], "600 K": [0.0044, 0.044, 0.43, 4.1], "900 K": [0.0033, 0.033, 0.33, 3.1]}}, "fermi_level_below_the_valence_band_top_eV": {"300 K": [-0.16, -0.1, -0.03, 0.03], "600 K": [-0.39, -0.27, -0.15, -0.03], "900 K": [-0.64, -0.46, -0.28, -0.1]}, "conductivity_mass_in_electron_masses": {"300 K": [5.5, 5.5, 5.6, null], "600 K": [null, null, null, null], "900 K": [null, null, null, null]}, "seebeck_mass_in_electron_masses": {"300 K": [7.5, 7.5, 7.8, 9.0], "600 K": [7.6, 7.6, 7.6, 7.5], "900 K": [6.6, 6.6, 6.6, 6.5]}, "highest_power_factor_over_relaxation_time_1e10_W_per_m_K2_s": {"300 K": null, "600 K": null, "900 K": null}, "doping_at_that_power_factor_per_cm3": {"300 K": null, "600 K": null, "900 K": null}, "seebeck_coefficient_at_that_power_factor_microvolt_per_K": {"300 K": null, "600 K": null, "900 K": null}, "gap_of_these_bands_eV": 5.78}, "structure": {"cell": {"a": 14.19, "b": 5.713, "c": 5.038}, "sites": [["Mg", "4c", 0, 0.1606, 0.25], ["Ta", "8d", 0.1598, 0.3215, 0.7424], ["O", "8d", 0.0793, 0.1155, 0.5902], ["O", "8d", 0.0962, 0.3952, 0.0712], ["O", "8d", 0.2442, 0.3745, 0.4176]], "relaxed_in": "r²SCAN", "starting_structure": "a guess, made by putting other elements into another crystal's structure, and relaxing or resizing it with learned potentials"}, "ground_state": {"method": "r²SCAN", "program": "dft", "energy_above_hull_meV_per_atom": 0, "magnetic_order": "none"}, "notes_on_the_results": {"notes": ["The holes are so heavy that they may hop rather than move in bands, which the calculation assumes.", "The bands are r²SCAN's, corrected by a fit to HSE06's own levels at 36 k-points. Near the edges the fit misses a point that is left out of it by about 5 meV, on average.", "The bands have a gap of 5.78 eV, against a gap of 4.66 eV in r²SCAN with spin–orbit coupling.", "The sums count the calculated bands' states within 1.2 eV of the band edges, with BoltzTraP2's limit on the Fermi function's argument (fd._FD_XMAX) set to 60. For the second set, our script finds the mean squared velocity at each energy in bins of 0.005 meV, on up to eight randomly shifted k-meshes.", "BoltzTraP2 interpolated the bands from 306 k-points that symmetry leaves distinct, and misses further points near the edges by about 2 meV. The crystal's lattice planes lie up to 14.2 Å apart, so each k-point near a band edge was put on a line of 16 across the zone, at right angles to those planes. As a check, the sums were repeated with lines of half as many, and with a Fourier series that is smoother from one line to the next, each time with other random shifts. That changes the given tables of Seebeck coefficients and conductivities by 5% or less, with a coefficient's size taken as at least 86 μV/K and at most 500. Any that it changes by over 5%, or doesn't give, is null, as is an axis's coefficient wherever its conductivity is. So is any mass or power factor that rests on one, or itself changes by over 10%, or whose best doping isn't settled."]}, "run_times": {"this_property": ["r²SCAN+SOC single point with band energies, 6 runs (36 atoms, 24 k-points): from 23 s (bands at 6 k-points) to 83 s (bands at 32 k-points) on 16 vCPUs (Intel Xeon), summing to 5.2 min.", "Gaussian-process model of a hybrid's correction to the bands, 3 runs: 2 to 3 s each on 4 vCPUs (Intel Xeon), summing to 7 s.", "HSE06+SOC single point with band energies, 5 runs (36 atoms, 12 k-points, bands at 6 k-points, light settings): 68 s to 3.5 min each on 32 vCPUs, summing to 12 min.", "r²SCAN+SOC single point with band energies, 5 runs (36 atoms, 24 k-points): from 71 s (bands at 51 k-points) to 6.0 min (bands at 50 k-points) on 16 vCPUs (Intel Xeon), summing to 16 min.", "BoltzTraP2, band interpolation and Boltzmann transport, 3 runs (36 atoms, 36 bands): from 36 s (169 irreducible k-points) to 49 s (306 irreducible k-points) on 4 vCPUs (AMD EPYC), summing to 2.2 min.", "Together these used 12 vCPU-hours."]}}